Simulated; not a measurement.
{"material": "Au(001) on Li₂SiO₃(100) (lithium metasilicate structure)", "family": "metal films on oxides and halides", "design": {"metal": "Au(001)", "substrate": "Li2SiO3(100)"}, "interface": "Au(001) on Li₂SiO₃(100) (lithium metasilicate structure)", "metal_structure": "fcc", "model": "A clean film on a clean face, at 0 K. It is strained to a common cell with at least six of its atoms to a layer, and never to a smaller one or a multiple of that, even where the two lattices match, so it usually meets the face at many different sites. The work of adhesion is the work to part them, or twice the metal's surface energy if that is less. The contact angle follows from it by the Young–Dupré equation.", "method": "r²SCAN+rVV10 with PAW at 450 eV, in the DFT code. The learned potential PET-MAD searched for the face's reconstruction and the film's placing, and DFT relaxed the lowest that it found, with the ceramic's lower half held and the film's outer layers rigid. There is no dipole correction. Each material's crystal and surface energy, and an insulator's band edges, were calculated once beforehand, and aren't among this design's timed runs.", "check_against_measurements": {"summary": "The work of adhesion was compared with published wetting, mostly read at second hand (Harding 1970, Ogino 1973, Li 1992, Gladkikh 2015, and others). Nearly all is of liquid drops, whose works were divided by 0.78, the median ratio of the liquids' measured tensions to the calculated surface energies. On 46 pairs, changes were 0.73 J/m² off, against 0.84 for predicting none, but changes of substrate alone were no better than predicting none, and Fe, Co and Ni on silica came out about 1 J/m² too low. So the least change is supported only for a change of metal. A single contact angle, fitted to all pairs, does better, at 0.60. Pairs that reacted in the laboratory were left out, though some are allowed here, such as Ti on MgO. The angle was not scored, and the height and the barrier are unchecked. Three pairs that were found later, on Y₂O₃ and BaTiO₃, were missed by 0.4 to 0.6 J/m², and leave those figures nearly as they are. Only 16 of the listed crystals were compared, so the rest are unchecked, as are films of Sb, Bi and compounds.", "properties": {"work of adhesion": {"bar": "missed, with an error in a change of 0.73 J/m² where at most 0.45 was allowed, and 73% of signs right where 80% were needed", "least_change_taken_as_resolved": "0.8 J/m²"}}, "failed": {"a work of adhesion's change between two substrates": "an error in a change of 0.68 J/m², against a bar of 0.45 and 0.60 for predicting no change"}}, "work_of_adhesion_J_per_m2": 0.5, "work_to_part_J_per_m2": 0.5, "work_to_part_before_sides_relax_J_per_m2": 0.52, "work_to_part_by_PET_MAD_J_per_m2": 0.18, "given_back_as_sides_relax_J_per_m2": {"film": 0.01, "ceramic": 0.01}, "contact_angle_degrees": 130, "metal_surface_energy_J_per_m2": 1.39, "ceramic_surface_energy_mean_of_both_faces_J_per_m2": 0.81, "first_layer_above_highest_ceramic_atom_angstrom": 2.56, "first_layer_to_nearest_ceramic_atom": {"Au–Li": {"least_angstrom": 2.75, "mean_angstrom": 3.01, "film_atoms": 12, "film_atoms_near_the_least": 9, "near_means_within_angstrom": 0.35}, "Au–O": {"least_angstrom": 2.67, "mean_angstrom": 3.14, "film_atoms": 12, "film_atoms_near_the_least": 4, "near_means_within_angstrom": 0.35}, "Au–Si": {"least_angstrom": 4.01, "mean_angstrom": 4.35, "film_atoms": 12, "film_atoms_near_the_least": 6, "near_means_within_angstrom": 0.35}}, "in_the_top_angstrom_of_a_cell_of_the_bare_face": "2 Li and 2 O", "area_angstrom2": 99.3, "film_principal_strains": [0.041, -0.0542], "angle_as_laid_between_film_shortest_in_plane_bond_and_face_shortest_repeat_degrees": 18.2, "k_mesh": [3, 3, 1], "electron_barrier_with_HSE06_edges_eV": 4.34, "ceramic_HSE06_gap_on_its_mesh_eV": 7.23, "barrier_range_over_the_middle_atoms_eV": 0.19, "barrier_definition": "The bulk's HSE06 conduction edge, lined up on the electrostatic potential at the slab's middle atoms, less the slab's r²SCAN+rVV10 Fermi level. The range is the span of those atoms' line-ups. That span is between single sites of a thin, relaxed slab, and isn't the mean's error. In 173 test designs the innermost atoms alone moved the mean by at most about 0.25 eV.", "bulk_HSE06_and_r2SCAN_edges_seconds_on_16_CPUs": 12, "crystals": ["Li₂SiO₃ is indexed in Cmc21, with a = 9.319 Å, b = 5.339 Å, c = 4.650 Å, as DFT relaxed it. It started from the Crystallography Open Database's entry 1572506, which PET-MAD relaxed first."], "structure_relaxed_by_PET_MAD": {"cell_angstrom": [[0.0, -9.301, 0.0], [10.679, -4.65, 0.0], [0.0, 0.0, 27.632]], "elements": ["Li", "Li", "Li", "Li", "Li", "Li", "Li", "Li", "O", "O", "O", "O", "O", "O", "O", "O", "Si", "Si", "Si", "Si", "Si", "Si", "Si", "Si", "O", "O", "O", "O", "O", "O", "O", "O", "O", "O", "O", "O", "O", "O", "O", "O", "Li", "Li", "Li", "Li", "Li", "Li", "Li", "Li", "Li", "Li", "Li", "Li", "Li", "Li", "Li", "Li", "O", "O", "O", "O", "O", "O", "O", "O", "Si", "Si", "Si", "Si", "Si", "Si", "Si", "Si", "O", "O", "O", "O", "O", "O", "O", "O", "O", "O", "O", "O", "O", "O", "O", "O", "Li", "Li", "Li", "Li", "Li", "Li", "Li", "Li", "Au", "Au", "Au", "Au", "Au", "Au", "Au", "Au", "Au", "Au", "Au", "Au", "Au", "Au", "Au", "Au", "Au", "Au", "Au", "Au", "Au", "Au", "Au", "Au", "Au", "Au", "Au", "Au", "Au", "Au", "Au", "Au", "Au", "Au", "Au", "Au", "Au", "Au", "Au", "Au", "Au", "Au", "Au", "Au", "Au", "Au", "Au", "Au"], "positions_angstrom": [[0.801, -6.996, 5.5], [0.801, -2.345, 5.5], [6.141, -6.996, 5.5], [6.141, -11.646, 5.5], [4.538, -9.321, 5.5], [4.538, -4.671, 5.5], [9.878, -9.321, 5.5], [9.878, -4.671, 5.5], [0.988, -8.863, 5.651], [0.988, -4.212, 5.651], [6.327, -8.863, 5.651], [6.327, -4.212, 5.651], [4.352, -6.538, 5.651], [4.352, -11.188, 5.651], [9.691, -6.538, 5.651], [9.691, -11.188, 5.651], [3.597, -6.943, 6.988], [3.597, -2.292, 6.988], [8.936, -6.943, 6.988], [8.936, -11.593, 6.988], [1.743, -9.268, 6.988], [1.743, -4.618, 6.988], [7.082, -9.268, 6.988], [7.082, -4.618, 6.988], [3.294, -8.6, 6.983], [3.294, -3.95, 6.983], [8.633, -8.6, 6.983], [8.633, -3.95, 6.983], [2.046, -6.275, 6.983], [2.046, -1.625, 6.983], [7.385, -6.275, 6.983], [7.385, -10.926, 6.983], [4.328, -6.565, 8.359], [4.328, -1.914, 8.359], [9.667, -6.565, 8.359], [9.667, -11.215, 8.359], [1.012, -8.89, 8.359], [1.012, -4.24, 8.359], [6.351, -8.89, 8.359], [6.351, -4.24, 8.359], [4.501, -9.295, 8.622], [4.501, -4.645, 8.622], [9.841, -9.295, 8.622], [9.841, -4.645, 8.622], [0.838, -6.97, 8.622], [0.838, -2.32, 8.622], [6.178, -6.97, 8.622], [6.178, -11.621, 8.622], [3.506, -6.966, 10.045], [3.499, -2.316, 10.046], [8.845, -6.962, 10.049], [8.842, -11.622, 10.046], [1.836, -9.303, 10.05], [1.831, -4.632, 10.047], [7.181, -9.285, 10.048], [7.168, -4.649, 10.046], [3.697, -8.892, 10.333], [3.689, -4.243, 10.3], [9.048, -8.886, 10.31], [9.022, -4.25, 10.334], [1.645, -6.562, 10.313], [1.635, -1.925, 10.324], [6.978, -6.571, 10.316], [6.983, -11.215, 10.314], [0.92, -6.953, 11.679], [0.924, -2.288, 11.708], [6.259, -6.935, 11.694], [6.262, -11.604, 11.683], [4.432, -9.27, 11.701], [4.4, -4.62, 11.677], [9.757, -9.265, 11.689], [9.757, -4.627, 11.701], [0.625, -8.607, 11.682], [0.629, -3.946, 11.734], [5.979, -8.596, 11.714], [5.952, -3.955, 11.689], [4.702, -6.276, 11.695], [4.719, -10.926, 11.707], [10.048, -6.28, 11.722], [10.054, -10.925, 11.694], [1.678, -6.576, 13.026], [1.698, -1.841, 13.024], [7.015, -6.49, 13.021], [7.034, -11.227, 13.022], [3.69, -8.862, 13.05], [3.618, -4.206, 12.998], [8.974, -8.875, 13.014], [9.012, -4.196, 13.044], [1.872, -9.258, 13.225], [1.842, -4.699, 13.245], [7.198, -9.358, 13.243], [7.195, -4.605, 13.215], [3.489, -6.978, 13.192], [3.474, -2.331, 13.244], [8.784, -7.003, 13.247], [8.85, -11.611, 13.21], [3.755, -6.638, 15.925], [2.852, -3.944, 15.874], [1.906, -1.237, 15.838], [1.088, -7.776, 15.815], [7.275, -8.183, 15.89], [6.386, -5.486, 15.854], [5.522, -2.765, 15.819], [4.612, -9.354, 15.778], [0.165, -5.086, 15.836], [9.95, -7.058, 15.871], [9.111, -4.332, 15.758], [8.192, -10.894, 15.893], [2.832, -8.598, 17.933], [1.939, -5.869, 17.967], [1.072, -3.156, 17.964], [0.162, -0.431, 17.932], [6.366, -10.138, 17.94], [5.512, -7.428, 17.99], [4.645, -4.684, 17.973], [3.729, -1.982, 17.921], [9.969, -11.693, 17.941], [9.066, -8.974, 17.974], [8.188, -6.24, 17.951], [7.321, -3.548, 17.915], [3.733, -6.64, 20.082], [2.843, -3.927, 20.082], [1.953, -1.215, 20.082], [1.063, -7.803, 20.082], [7.292, -8.19, 20.082], [6.402, -5.478, 20.082], [5.513, -2.765, 20.082], [4.623, -9.353, 20.082], [0.173, -5.09, 20.082], [9.962, -7.028, 20.082], [9.072, -4.315, 20.082], [8.182, -10.903, 20.082], [2.843, -8.578, 22.132], [1.953, -5.865, 22.132], [1.063, -3.152, 22.132], [0.173, -0.44, 22.132], [6.402, -10.128, 22.132], [5.513, -7.415, 22.132], [4.623, -4.702, 22.132], [3.733, -1.99, 22.132], [9.962, -11.678, 22.132], [9.072, -8.965, 22.132], [8.182, -6.253, 22.132], [7.292, -3.54, 22.132]]}, "structure_relaxed_by_DFT": {"cell_angstrom": [[0.0, -9.301, 0.0], [10.679, -4.65, 0.0], [0.0, 0.0, 27.632]], "elements": ["Li", "Li", "Li", "Li", "Li", "Li", "Li", "Li", "O", "O", "O", "O", "O", "O", "O", "O", "Si", "Si", "Si", "Si", "Si", "Si", "Si", "Si", "O", "O", "O", "O", "O", "O", "O", "O", "O", "O", "O", "O", "O", "O", "O", "O", "Li", "Li", "Li", "Li", "Li", "Li", "Li", "Li", "Li", "Li", "Li", "Li", "Li", "Li", "Li", "Li", "O", "O", "O", "O", "O", "O", "O", "O", "Si", "Si", "Si", "Si", "Si", "Si", "Si", "Si", "O", "O", "O", "O", "O", "O", "O", "O", "O", "O", "O", "O", "O", "O", "O", "O", "Li", "Li", "Li", "Li", "Li", "Li", "Li", "Li", "Au", "Au", "Au", "Au", "Au", "Au", "Au", "Au", "Au", "Au", "Au", "Au", "Au", "Au", "Au", "Au", "Au", "Au", "Au", "Au", "Au", "Au", "Au", "Au", "Au", "Au", "Au", "Au", "Au", "Au", "Au", "Au", "Au", "Au", "Au", "Au", "Au", "Au", "Au", "Au", "Au", "Au", "Au", "Au", "Au", "Au", "Au", "Au"], "positions_angstrom": [[0.801, -6.996, 5.5], [0.801, -2.345, 5.5], [6.141, -6.996, 5.5], [6.141, -11.646, 5.5], [4.538, -9.321, 5.5], [4.538, -4.671, 5.5], [9.878, -9.321, 5.5], [9.878, -4.671, 5.5], [0.988, -8.863, 5.651], [0.988, -4.212, 5.651], [6.327, -8.863, 5.651], [6.327, -4.212, 5.651], [4.352, -6.538, 5.651], [4.352, -11.188, 5.651], [9.691, -6.538, 5.651], [9.691, -11.188, 5.651], [3.597, -6.943, 6.988], [3.597, -2.292, 6.988], [8.936, -6.943, 6.988], [8.936, -11.593, 6.988], [1.743, -9.268, 6.988], [1.743, -4.618, 6.988], [7.082, -9.268, 6.988], [7.082, -4.618, 6.988], [3.294, -8.6, 6.983], [3.294, -3.95, 6.983], [8.633, -8.6, 6.983], [8.633, -3.95, 6.983], [2.046, -6.275, 6.983], [2.046, -1.625, 6.983], [7.385, -6.275, 6.983], [7.385, -10.926, 6.983], [4.328, -6.565, 8.359], [4.328, -1.914, 8.359], [9.667, -6.565, 8.359], [9.667, -11.215, 8.359], [1.012, -8.89, 8.359], [1.012, -4.24, 8.359], [6.351, -8.89, 8.359], [6.351, -4.24, 8.359], [4.501, -9.295, 8.622], [4.501, -4.645, 8.622], [9.841, -9.295, 8.622], [9.841, -4.645, 8.622], [0.838, -6.97, 8.622], [0.838, -2.32, 8.622], [6.178, -6.97, 8.622], [6.178, -11.621, 8.622], [3.508, -6.965, 10.044], [3.498, -2.318, 10.047], [8.848, -6.96, 10.048], [8.844, -11.623, 10.045], [1.835, -9.303, 10.048], [1.832, -4.631, 10.045], [7.186, -9.279, 10.046], [7.168, -4.653, 10.044], [3.701, -8.892, 10.344], [3.695, -4.246, 10.306], [9.061, -8.884, 10.312], [9.027, -4.255, 10.347], [1.644, -6.563, 10.316], [1.627, -1.928, 10.334], [6.978, -6.575, 10.32], [6.984, -11.214, 10.317], [0.921, -6.952, 11.685], [0.927, -2.287, 11.727], [6.262, -6.934, 11.703], [6.262, -11.606, 11.687], [4.438, -9.272, 11.711], [4.405, -4.62, 11.687], [9.758, -9.265, 11.698], [9.761, -4.626, 11.718], [0.627, -8.607, 11.697], [0.627, -3.944, 11.761], [5.981, -8.595, 11.73], [5.955, -3.956, 11.695], [4.706, -6.277, 11.709], [4.722, -10.927, 11.718], [10.052, -6.278, 11.754], [10.058, -10.924, 11.705], [1.689, -6.577, 13.029], [1.715, -1.831, 13.035], [7.025, -6.48, 13.025], [7.033, -11.227, 13.027], [3.694, -8.864, 13.063], [3.623, -4.2, 13.008], [8.958, -8.879, 13.016], [9.011, -4.18, 13.057], [1.873, -9.249, 13.212], [1.844, -4.701, 13.242], [7.179, -9.358, 13.24], [7.19, -4.591, 13.21], [3.497, -6.985, 13.199], [3.498, -2.325, 13.258], [8.788, -7.01, 13.25], [8.853, -11.597, 13.208], [3.756, -6.632, 15.91], [2.852, -3.94, 15.851], [1.909, -1.236, 15.801], [1.088, -7.782, 15.778], [7.267, -8.181, 15.866], [6.384, -5.475, 15.824], [5.52, -2.759, 15.778], [4.608, -9.355, 15.715], [0.176, -5.082, 15.816], [9.946, -7.05, 15.857], [9.11, -4.322, 15.718], [8.196, -10.881, 15.868], [2.834, -8.601, 17.872], [1.938, -5.872, 17.918], [1.072, -3.153, 17.912], [0.162, -0.43, 17.876], [6.358, -10.137, 17.882], [5.509, -7.429, 17.932], [4.645, -4.682, 17.922], [3.731, -1.98, 17.865], [9.97, -11.694, 17.885], [9.065, -8.972, 17.922], [8.183, -6.235, 17.897], [7.32, -3.542, 17.859], [3.731, -6.643, 19.978], [2.841, -3.93, 19.978], [1.951, -1.217, 19.978], [1.061, -7.805, 19.978], [7.29, -8.193, 19.978], [6.4, -5.48, 19.978], [5.51, -2.767, 19.978], [4.621, -9.356, 19.978], [0.171, -5.093, 19.978], [9.96, -7.03, 19.978], [9.07, -4.318, 19.978], [8.18, -10.906, 19.978], [2.841, -8.58, 22.028], [1.951, -5.868, 22.028], [1.061, -3.155, 22.028], [0.171, -0.442, 22.028], [6.4, -10.131, 22.028], [5.51, -7.418, 22.028], [4.621, -4.705, 22.028], [3.731, -1.992, 22.028], [9.96, -11.681, 22.028], [9.07, -8.968, 22.028], [8.18, -6.255, 22.028], [7.29, -3.542, 22.028]]}, "run_times": ["search of a film's placings with PET-MAD (144 atoms): 82 s on 16 vCPUs (AMD EPYC).", "r²SCAN+rVV10 relaxation of a slab, 5 runs (48 to 144 atoms): 66 to 236 s each on 16 vCPUs (AMD EPYC).", "r²SCAN+rVV10 levels of a slab (144 atoms): 133 s on 16 vCPUs (AMD EPYC)."]}